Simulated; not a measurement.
{"formula": "Tl5InI6", "space_group": "C2/m", "property": "relaxed structure and formation energy", "method": {"name": "r²SCAN+rVV10", "program": "our DFT code"}, "notes": ["A learned potential took the relaxation's first steps, and DFT finished it. No distortion of lower symmetry was looked for, except any that an order of spins or orbitals brings, so the crystal may be unstable against one.", "The values with spin–orbit coupling rest on a further run, with no atom moved. All the others leave it out. In our tests on six compounds, our DFT code and VASP differed by 0.01 eV per atom on average in the coupling's effect on the formation energy.", "The hull is built from a list of measured and predicted phases of these elements, in the same method. Most of those were relaxed by a learned potential and then loosely by DFT, which in a few left the potential's cell as it was.", "Without spin–orbit coupling, which lowers free atoms of Tl, Pb, Bi and Po, the cohesive energy is too high.", "A label such as Tl1 counts that element's sites, in the structure's order.", "The formation energy is relative to hcp Tl, fcc In and solid I₂.", "Our list of phases has no other structure of this formula, so none was compared.", "Without spin–orbit coupling, the gap in r²SCAN+rVV10 of a halide of Tl or Pb is typically about 10% too narrow.", "With spin–orbit coupling a gap in r²SCAN+rVV10 is usually too narrow, so it needn't be nearer the real one than the gap without."], "values": {"formation_energy_eV_per_atom": -0.663, "energy_above_hull_meV_per_atom": 27, "cohesive_energy_eV_per_atom": 2.59, "band_gap_eV": 1.95, "gap_is_direct": true, "least_direct_gap_eV": 1.95, "density_g_per_cm3": 6.28, "volume_Å3_per_atom": 41.82, "magnetic_order": "none", "formation_energy_with_spin_orbit_eV_per_atom": -0.591, "band_gap_with_spin_orbit_eV": 1.67, "least_direct_gap_with_spin_orbit_eV": 1.67, "dimensions_of_bonding": 3, "is_polar": false, "nearest_neighbours_Å": {"In–I": 3.45, "Tl–I": 3.47}, "neighbours": {"Tl1": "6 I (4 at 3.47 and 2 at 3.48 Å) [TlI₆ octahedron]", "Tl2": "6 I (2 at 3.47 and 4 at 3.48 Å) [TlI₆ octahedron]", "Tl3": "6 I at 3.47 Å [TlI₆ octahedron]", "In": "6 I (4 at 3.45 and 2 at 3.46 Å) [InI₆ octahedron]", "I1": "1 In at 3.46 Å and 5 Tl (2 at 3.47 and 3 at 3.48 Å)", "I2": "1 In at 3.45 Å and 5 Tl (4 at 3.47 and 1 at 3.48 Å)"}, "lowest_mixture_of_other_formulas": [{"formula": "TlI", "space_group": "Cmcm", "share_of_atoms": 0.833, "formation_energy_eV_per_atom": -0.724, "structure_is_from": "the Materials Project"}, {"formula": "InI", "space_group": "Cmcm", "share_of_atoms": 0.167, "formation_energy_eV_per_atom": -0.522, "structure_is_from": "the Materials Project"}], "energy_above_that_mixture_meV_per_atom": 27}, "structure": {"cell": {"a": 8.503, "b": 14.725, "c": 8.502, "beta": 109.47}, "sites": [["Tl", "2a", 0, 0, 0], ["Tl", "4g", 0, 0.3321, 0], ["Tl", "4h", 0, 0.1662, 0.5], ["In", "2d", 0, 0.5, 0.5], ["I", "4i", 0.252, 0, 0.75], ["I", "8j", 0.2484, 0.3342, 0.7485]], "relaxed_in": "r²SCAN+rVV10", "before_relaxation": {"source": "a calculated one from the Alexandria database", "space_group": "C2/m", "cell": {"a": 8.68, "b": 15.027, "c": 8.678, "beta": 109.45}, "sites": [["Tl", "2a", 0, 0, 0], ["Tl", "4g", 0, 0.3322, 0], ["Tl", "4h", 0, 0.1664, 0.5], ["In", "2d", 0, 0.5, 0.5], ["I", "4i", 0.2518, 0, 0.7496], ["I", "8j", 0.2485, 0.3343, 0.7486]]}}, "notes_on_the_results": {"notes": ["Through their 6 I, Tl1 and Tl2 each share edges with 10 Tl and 2 In, and corners with 4 Tl (Tl–I–Tl 179°) and 2 In. Through its 6 I, Tl3 shares edges with 9 Tl and 3 In, and corners with 6 Tl (Tl–I–Tl 179°). Through its 6 I, In shares edges with 12 Tl, and corners with 6 Tl.", "The relaxed crystal is itself among the listed phases, one from Alexandria.", "No moments survive from a start with parallel spins.", "The band gap is direct, at the zone-boundary point k = (0, 1, 0). The conduction bands are as low at Γ, to within 0.01 eV. Here k is in the reciprocal axes of the conventional cell."], "on_the_method": {"known_error": "On compounds with a large volume per atom in our tests, it missed measured formation enthalpies by 0.06 eV per atom and volumes by 1.7% on average. Its competing phases and elements may have used any of our builds. Put on one zero, their energies agreed within 0.13 meV per atom in nine of ten, but about one magnetic run in fifty ended in another state."}}, "run_times": {"relaxation_and_ground_state": ["The learned potential PET-MAD, first guess at the structure, which DFT may not use (12 atoms): 13 s on 4 vCPUs (AMD EPYC).", "Our DFT code, r²SCAN+rVV10 single point (12 atoms, 3×3×3 k-mesh, spin-polarised): 7 s on 16 vCPUs (Intel Xeon).", "Our DFT code, r²SCAN+rVV10 single point (12 atoms, 16 k-points): 23 s on 4 vCPUs (Intel Xeon).", "Our DFT code, r²SCAN+rVV10 relaxation, 2 runs (12 atoms): 12 s (3×3×3 k-mesh, 5 steps) and 15 s (84 k-points, 2 steps) on 16 vCPUs (Intel Xeon).", "Our DFT code, r²SCAN+rVV10 single point with band energies, 2 runs (12 atoms, 3×3×3 k-mesh): 9 s (bands at 17 k-points) and 12 s (bands at 51 k-points) on 16 vCPUs (Intel Xeon).", "Our DFT code, r²SCAN+rVV10+SOC single point with band energies, 2 runs (12 atoms, 16 k-points): 19 s (bands at 8 k-points) and 19 s (with a search for the band edges over many further k-points) on 16 vCPUs (Intel Xeon).", "Together these used 27 vCPU-minutes."]}}